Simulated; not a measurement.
{"formula": "Pt3AuSn6", "space_group": "R-3m", "property": "Mössbauer parameters", "of": {"nucleus": "197Au"}, "method": {"name": "r²SCAN", "program": "dft", "known_error": "Those of linear gold(I) were 11 to 38% too small, and those of square-planar gold(III) up to 1.9 mm/s off, most of all where the measured one is near zero."}, "notes": ["Spin–orbit coupling is left out, which can move the gradients at and beside Pt, Au and Sn. In our tests it moved some heavy elements' by next to nothing, and Bi's in Bi₂Se₃ by over half."], "values": {"sites": {"Au": {"isomer_shift_mm_per_s": null, "quadrupole_splitting_mm_per_s": -2.69, "Vzz_1e21_V_per_m2": -25.4, "asymmetry": 0, "Vzz_axis": "along c (towards a neighbouring Pt)"}}}, "structure": {"cell": {"a": 4.444, "c": 39.057}, "sites": [["Pt", "3a", 0, 0, 0], ["Pt", "6c", 0, 0, 0.4293], ["Au", "3b", 0, 0, 0.5], ["Sn", "6c", 0, 0, 0.0733], ["Sn", "6c", 0, 0, 0.2046], ["Sn", "6c", 0, 0, 0.3591]], "relaxed_in": "r²SCAN", "starting_structure": "a guess, made by putting other elements into another crystal's structure, and relaxing or resizing it with learned potentials"}, "ground_state": {"method": "r²SCAN", "program": "dft", "energy_above_hull_meV_per_atom": 2, "magnetic_order": "none"}, "notes_on_the_results": {"notes": ["The parameters are for atoms at rest. Velocities are for the γ ray of 77.3 keV. The splitting has the sign of eQVzz, for the ground level's tabulated quadrupole moment Q of +547 mb (Stone, IAEA, INDC(NDS)-0833, 2021).", "At Au the isomer shift comes out as +2.24 mm/s.", "By Löwdin's projections in the DFT code, Au's d orbitals hold 9.64 electrons, and dxy + dx²−y² − (dxz + dyz)/2 − dz² is +0.02, with z along the axis of Vzz. These counts move charge from anions to cations, so they compare only between sites with like neighbours, and to about 0.03 electron. A positive imbalance makes Vzz more positive, but uneven p orbitals, which aren't counted, often outweigh it.", "The isomer shift is against a source in Pt, from the density at the nucleus by a straight line that is fitted to the measured shifts of 12 sites. It misses those by nearly a fifth of their range, so the shift isn't given as a value."]}, "run_times": {"this_property": ["r²SCAN single point with electric field gradients (10 atoms, 2,000 k-points): 90 s on 4 vCPUs (Intel Xeon).", "r²SCAN single point with electric field gradients on a coarser k-mesh as a check (10 atoms, 784 k-points): 76 s on 4 vCPUs (Intel Xeon).", "r²SCAN single point (10 atoms, 432 k-points): 28 s on 4 vCPUs (AMD EPYC).", "Together these used 13 vCPU-minutes."]}}